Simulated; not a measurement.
{"material": "amorphous SiO₂/largely crystalline HfO₂ with an oxide layer of 50% Nb and 50% Sn", "family": "dipole layers between amorphous silica and largely crystalline hafnia", "design": {"dopant": "Sn", "codopant": "Nb", "share": 50}, "added_cations_1e14_per_cm2": {"Nb": 3.63, "Sn": 3.63}, "method": "Learned potentials made this structure. NEP89 quenched the two films, and PET-MAD relaxed them, and then, with every mass set to 25 u, melted the middle of the stack at 5000 K, held it at 3200 K for 4.5 ps, cooled it to 1400 K in 9 ps and then to 100 K, and relaxed it. r²SCAN at 500 eV (PAW, Γ point, dipole correction) then relaxed it for up to 12 steps, towards 0.12 eV/Å. Atoms tagged 0 stayed where the potentials put them, and those tagged 2 moved as one body. The undoped stacks' and crystalline oxides' values were calculated beforehand in the DFT code, with the same PAW files. A threshold shift is the vacuum step of a blank, which is the same stack with a layer of HfO₂, less this stack's.", "check_against_measurements": "This method missed its check: for six elements, differences between mean shifts were 0.32 V off, where 0.25 was allowed and predicting no change gives 0.44. That supports a large change's direction, and not its size. The other quantities are unchecked. No measured shift was compared for Nb. No measured shift was compared for Sn.", "limits": "There is no silicon channel, gate metal or fixed charge, and the layer was put at the interface by hand. The potentials have no explicit long-range electrostatics. PET-MAD's energies favour large dipoles more than r²SCAN's do, so it probably exaggerates differences between layers. The slab's free faces can set its gap. The melt's height is fixed by an assumed volume for each oxide, which the added thickness mostly repeats.", "note": "This is one small glass. Its step scatters from glass to glass by 0.6 to 1.2 V, depending on the layer, so only the mean of many is a prediction. A state's shares are as the DFT code divides it among the atoms, and another division would give other shares.", "zero_of_the_shifts": "The blank only adds HfO₂ to HfO₂, which should shift nothing, yet its vacuum step lies 0.26 ± 0.05 V from that of the stack with no layer, for an unknown cause. So the zero of these shifts is unsure by about that much, and those from the blank were mostly more negative than the measured ones. This layer's mean shift is negative from the blank and positive from the stack with no layer, so the calculation doesn't show which way it moves a threshold.", "threshold_shift_of_all_cells_V": {"mean": -0.095, "standard_error": 0.073, "cells": 119, "mean_from_the_stack_with_no_layer": 0.182}, "r2SCAN": {"vacuum_step_hafnia_less_silica_eV": -1.502, "slab_gap_eV": 3.055, "highest_filled_state_shares": {"O": 0.95, "Si": 0.0, "Hf": 0.04, "Sn": 0.0, "Nb": 0.0}, "lowest_empty_state_shares": {"O": 0.31, "Si": 0.0, "Hf": 0.05, "Sn": 0.0, "Nb": 0.64}, "threshold_shift_V": 0.087, "largest_force_left_eV_per_angstrom": 0.095, "dopants": {"Nb": {"effective_coordination_number": 5.42, "oxygen_bond_angstrom": 1.977, "share_of_its_oxygens_on_Si": 0.1, "share_of_its_oxygens_on_Hf": 0.75}, "Sn": {"effective_coordination_number": 4.85, "oxygen_bond_angstrom": 2.0, "share_of_its_oxygens_on_Si": 0.55, "share_of_its_oxygens_on_Hf": 0.4}}, "Si_O_Si_bridges": 42, "oxygens_on_one_Si": 12, "O_O_bonds": 0}, "structure_from_the_learned_potentials": {"cell_angstrom": [10.5, 10.5, 29.0], "elements": "O O O O O Si Si O Si Si Si O Si Si O O O Si O Si Si O O Si Si Si O O O O O Si O O O O O O O O Si O O O Si O O O O O O O O Si O O O Si Si O Si Si Si O Si O Si O O O O O Hf O O O Hf O Hf O O O O O O O Hf O O O Hf Hf O O O O Hf O O O O O O Hf Hf O Hf O Hf O O Hf O O Hf Hf O O Hf O Hf O Hf O Hf O Hf O O Hf O Hf O O Hf O O O O O O O Hf Hf O O O O O Sn O O O O Nb O Nb Sn O Nb O Sn O O Nb O O O O Sn", "tags": "10101100000011110010110100110001001100111010000101011100101101001011011021122222121211221221222121211111111222211122211221121112221212122121121111111111111111111111111111", "positions_angstrom": [[9.834, 7.792, 10.669], [6.463, 9.793, 5.018], [8.103, 6.632, 11.998], [7.145, 3.904, 5.398], [5.11, 0.488, 18.77], [9.42, 0.82, 8.815], [5.062, 9.721, 5.856], [4.737, 3.018, 5.942], [2.286, 0.317, 5.935], [1.471, 7.931, 7.204], [6.609, 5.971, 8.291], [3.157, 4.156, 7.672], [2.458, 5.467, 11.546], [8.882, 8.122, 11.924], [1.253, 8.129, 8.819], [5.092, 2.743, 10.862], [5.326, 6.929, 7.916], [5.747, 4.28, 6.133], [3.228, 4.291, 12.26], [3.699, 2.698, 7.131], [0.478, 8.8, 10.055], [6.036, 5.052, 12.384], [3.79, 0.089, 5.299], [8.178, 2.689, 13.698], [8.681, 3.822, 5.966], [6.807, 9.943, 8.285], [10.214, 10.154, 9.62], [3.278, 9.462, 12.908], [4.597, 8.189, 5.746], [6.177, 4.528, 7.684], [0.676, 4.201, 8.31], [3.963, 2.082, 9.925], [8.748, 3.639, 7.586], [8.982, 10.395, 5.078], [9.552, 8.601, 13.326], [6.712, 5.91, 9.886], [1.889, 9.407, 6.647], [8.011, 6.479, 7.57], [9.774, 2.231, 9.512], [7.788, 0.622, 8.854], [2.17, 4.191, 8.948], [4.516, 2.015, 8.35], [4.234, 1.355, 13.38], [9.978, 0.842, 7.294], [9.97, 1.032, 5.679], [5.452, 10.163, 7.395], [8.366, 7.775, 5.255], [2.506, 2.828, 9.788], [2.732, 6.909, 6.952], [1.373, 9.002, 11.388], [0.962, 0.732, 5.071], [1.442, 7.778, 13.949], [3.56, 0.674, 10.737], [2.238, 8.271, 12.568], [9.45, 2.54, 5.319], [2.49, 1.681, 6.809], [5.772, 7.63, 11.625], [7.912, 9.303, 5.596], [6.298, 9.088, 11.181], [6.208, 9.199, 9.586], [9.066, 6.73, 6.31], [6.518, 6.204, 11.452], [4.341, 6.862, 6.606], [4.889, 5.607, 5.702], [4.03, 0.221, 12.223], [9.337, 5.275, 5.628], [9.722, 3.731, 8.875], [5.58, 10.187, 12.102], [0.046, 7.358, 6.64], [2.522, 5.438, 9.905], [9.243, 4.788, 9.97], [7.828, 9.237, 7.23], [9.552, 9.419, 22.442], [4.021, 4.43, 18.17], [4.095, 2.391, 20.382], [0.165, 0.67, 22.163], [6.884, 7.669, 23.534], [5.733, 2.419, 23.973], [4.293, 2.417, 22.453], [2.924, 9.411, 23.915], [9.396, 9.083, 20.36], [0.48, 5.92, 23.979], [7.836, 10.248, 15.059], [5.733, 5.923, 23.973], [3.93, 7.773, 18.185], [5.944, 9.002, 15.783], [6.885, 4.17, 23.539], [2.923, 5.914, 23.927], [6.389, 7.764, 17.906], [0.166, 4.168, 22.166], [9.55, 2.42, 22.445], [2.654, 7.911, 19.862], [2.887, 0.668, 21.968], [5.413, 4.167, 22.157], [2.924, 2.41, 23.932], [4.002, 9.315, 20.393], [9.551, 5.92, 22.442], [0.121, 6.205, 16.399], [0.481, 2.417, 23.982], [6.679, 2.052, 13.534], [9.536, 2.899, 20.198], [1.779, 2.202, 19.481], [3.866, 6.01, 20.214], [4.634, 3.345, 16.418], [10.427, 5.814, 18.451], [1.34, 5.023, 19.473], [10.447, 9.422, 18.732], [5.414, 7.666, 22.147], [4.296, 5.916, 22.452], [2.89, 7.655, 21.967], [8.172, 2.423, 23.911], [7.793, 7.768, 19.864], [2.964, 6.961, 11.986], [6.619, 5.911, 19.849], [1.633, 7.665, 23.552], [1.631, 4.164, 23.558], [8.141, 4.169, 21.954], [7.048, 10.137, 17.691], [7.834, 5.143, 16.159], [8.14, 0.674, 21.954], [6.881, 0.67, 23.536], [8.488, 4.975, 18.008], [3.214, 0.607, 19.801], [8.172, 9.42, 23.903], [2.97, 4.033, 19.84], [8.902, 8.049, 18.109], [7.156, 0.617, 19.544], [2.888, 4.157, 21.974], [0.482, 9.417, 23.98], [4.298, 9.416, 22.445], [3.022, 10.112, 17.931], [1.633, 0.665, 23.554], [1.524, 9.709, 19.977], [0.169, 7.67, 22.158], [7.885, 4.24, 19.889], [5.733, 9.419, 23.966], [8.173, 5.923, 23.906], [4.106, 10.319, 15.812], [8.143, 7.667, 21.951], [6.728, 9.328, 20.278], [9.294, 5.992, 20.221], [5.411, 0.669, 22.151], [5.835, 0.533, 14.776], [5.164, 6.142, 18.472], [8.183, 3.592, 15.059], [7.849, 9.284, 11.585], [9.107, 0.7, 18.866], [8.071, 7.042, 15.561], [9.819, 8.92, 15.926], [9.788, 10.398, 14.482], [6.002, 5.072, 16.839], [8.423, 3.577, 12.389], [1.211, 0.207, 14.674], [9.719, 5.828, 13.84], [10.354, 7.176, 14.856], [2.909, 2.416, 16.585], [7.769, 8.76, 16.508], [2.27, 0.611, 16.276], [5.859, 1.813, 16.194], [0.03, 2.166, 18.712], [9.378, 1.606, 13.68], [4.927, 3.399, 12.746], [4.672, 3.931, 14.622], [0.906, 5.389, 11.942], [4.935, 9.486, 17.515], [10.492, 3.566, 17.63], [0.617, 0.588, 17.531], [6.87, 2.628, 19.575], [0.977, 7.586, 18.688], [9.544, 5.036, 11.891]]}, "structure_after_r2SCAN": {"cell_angstrom": [10.5, 10.5, 29.0], "elements": "O O O O O Si Si O Si Si Si O Si Si O O O Si O Si Si O O Si Si Si O O O O O Si O O O O O O O O Si O O O Si O O O O O O O O Si O O O Si Si O Si Si Si O Si O Si O O O O O Hf O O O Hf O Hf O O O O O O O Hf O O O Hf Hf O O O O Hf O O O O O O Hf Hf O Hf O Hf O O Hf O O Hf Hf O O Hf O Hf O Hf O Hf O Hf O O Hf O Hf O O Hf O O O O O O O Hf Hf O O O O O Sn O O O O Nb O Nb Sn O Nb O Sn O O Nb O O O O Sn", "tags": "10101100000011110010110100110001001100111010000101011100101101001011011021122222121211221221222121211111111222211122211221121112221212122121121111111111111111111111111111", "positions_angstrom": [[9.822, 7.819, 10.602], [6.463, 9.793, 5.018], [8.097, 6.697, 11.943], [7.145, 3.904, 5.398], [5.101, 0.598, 18.526], [9.411, 0.849, 8.811], [5.062, 9.721, 5.856], [4.737, 3.018, 5.942], [2.286, 0.317, 5.935], [1.471, 7.931, 7.204], [6.609, 5.971, 8.291], [3.157, 4.156, 7.672], [2.475, 5.497, 11.494], [8.87, 8.176, 11.846], [1.264, 8.144, 8.81], [5.09, 2.759, 10.811], [5.326, 6.929, 7.916], [5.747, 4.28, 6.133], [3.244, 4.323, 12.204], [3.699, 2.698, 7.131], [0.477, 8.829, 10.018], [6.07, 5.089, 12.375], [3.79, 0.089, 5.299], [8.178, 2.729, 13.526], [8.681, 3.822, 5.966], [6.807, 9.943, 8.285], [10.216, 10.187, 9.612], [3.302, 9.478, 12.841], [4.597, 8.189, 5.746], [6.177, 4.528, 7.684], [0.676, 4.201, 8.31], [3.951, 2.095, 9.9], [8.748, 3.639, 7.586], [8.982, 10.395, 5.078], [9.578, 8.654, 13.223], [6.695, 5.941, 9.884], [1.889, 9.407, 6.647], [8.011, 6.479, 7.57], [9.757, 2.259, 9.517], [7.783, 0.626, 8.856], [2.167, 4.201, 8.936], [4.516, 2.015, 8.35], [4.203, 1.411, 13.295], [9.978, 0.842, 7.294], [9.97, 1.032, 5.679], [5.452, 10.163, 7.395], [8.366, 7.775, 5.255], [2.495, 2.842, 9.781], [2.732, 6.909, 6.952], [1.368, 9.026, 11.35], [0.962, 0.732, 5.071], [1.456, 7.812, 13.868], [3.55, 0.677, 10.676], [2.26, 8.298, 12.502], [9.45, 2.54, 5.319], [2.49, 1.681, 6.809], [5.772, 7.677, 11.646], [7.912, 9.303, 5.596], [6.292, 9.124, 11.165], [6.191, 9.195, 9.572], [9.066, 6.73, 6.31], [6.515, 6.255, 11.442], [4.341, 6.862, 6.606], [4.889, 5.607, 5.702], [4.015, 0.258, 12.165], [9.337, 5.275, 5.628], [9.717, 3.752, 8.867], [5.58, 10.244, 12.07], [0.046, 7.358, 6.64], [2.536, 5.464, 9.858], [9.252, 4.868, 9.908], [7.828, 9.237, 7.23], [9.539, 9.545, 22.207], [4.035, 4.534, 17.964], [4.098, 2.508, 20.148], [0.152, 0.795, 21.928], [6.87, 7.795, 23.298], [5.719, 2.545, 23.737], [4.28, 2.543, 22.218], [2.911, 9.537, 23.68], [9.383, 9.211, 20.125], [0.467, 6.046, 23.743], [7.856, 10.275, 14.872], [5.72, 6.048, 23.737], [3.937, 7.853, 17.951], [5.938, 9.043, 15.61], [6.871, 4.296, 23.303], [2.91, 6.04, 23.691], [6.398, 7.864, 17.733], [0.152, 4.294, 21.931], [9.536, 2.546, 22.21], [2.659, 8.03, 19.631], [2.874, 0.794, 21.732], [5.4, 4.293, 21.921], [2.911, 2.536, 23.696], [3.996, 9.434, 20.15], [9.538, 6.046, 22.206], [0.156, 6.296, 16.258], [0.467, 2.543, 23.747], [6.675, 2.105, 13.356], [9.535, 3.034, 19.95], [1.786, 2.325, 19.239], [3.871, 6.126, 19.989], [4.725, 3.39, 16.308], [10.43, 5.937, 18.296], [1.328, 5.12, 19.3], [10.449, 9.544, 18.507], [5.401, 7.792, 21.912], [4.282, 6.041, 22.217], [2.877, 7.781, 21.732], [8.158, 2.549, 23.675], [7.773, 7.883, 19.655], [2.985, 6.992, 11.92], [6.617, 6.008, 19.636], [1.619, 7.791, 23.317], [1.618, 4.29, 23.323], [8.127, 4.295, 21.718], [7.07, 10.23, 17.485], [7.892, 5.203, 15.958], [8.127, 0.799, 21.718], [6.868, 0.796, 23.301], [8.523, 5.072, 17.812], [3.201, 0.73, 19.564], [8.158, 9.546, 23.668], [2.97, 4.14, 19.618], [8.903, 8.122, 17.917], [7.156, 0.73, 19.31], [2.875, 4.283, 21.739], [0.468, 9.543, 23.744], [4.284, 9.542, 22.209], [3.014, 10.156, 17.714], [1.62, 0.791, 23.319], [1.518, 9.842, 19.739], [0.155, 7.796, 21.923], [7.874, 4.338, 19.663], [5.72, 9.545, 23.731], [8.159, 6.049, 23.67], [4.124, 10.375, 15.616], [8.129, 7.793, 21.716], [6.713, 9.454, 20.052], [9.28, 6.122, 20.023], [5.398, 0.795, 21.916], [5.86, 0.57, 14.6], [5.176, 6.23, 18.26], [8.18, 3.618, 14.89], [7.847, 9.346, 11.532], [9.115, 0.815, 18.636], [8.107, 7.124, 15.402], [9.86, 9.027, 15.819], [9.818, 10.466, 14.345], [6.074, 5.148, 16.664], [8.45, 3.61, 12.222], [1.243, 0.276, 14.476], [9.694, 5.858, 13.759], [10.349, 7.246, 14.74], [3.003, 2.452, 16.454], [7.779, 8.833, 16.34], [2.299, 0.692, 16.073], [5.926, 1.846, 16.011], [0.033, 2.288, 18.466], [9.372, 1.639, 13.511], [4.948, 3.435, 12.673], [4.689, 3.985, 14.532], [0.924, 5.406, 11.889], [4.941, 9.55, 17.323], [10.507, 3.658, 17.357], [0.627, 0.711, 17.284], [6.849, 2.744, 19.32], [0.977, 7.698, 18.5], [9.554, 5.108, 11.822]]}, "run_times": ["melt and quench of 2 cells with the learned potential PET-MAD, 64 runs (170 atoms): 2,131 to 8,545 s each on 4 vCPUs (AMD EPYC, Intel Xeon).", "r²SCAN relaxation, 128 runs (170 atoms): 104 to 881 s each on 16 vCPUs (AMD EPYC, Intel Xeon).", "HSE06 single point, 3 runs (170 atoms): 659 to 1,040 s each on 16 vCPUs (AMD EPYC, Intel Xeon)."]}